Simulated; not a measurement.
{"formula": "MgCo4Si6", "space_group": "I-42m", "property": "optical response and colour of a metal", "method": {"name": "r²SCAN", "program": "dft", "known_error": "In our tests on 21 metals, its reflectance near 633 nm missed the measured one by 4 percentage points in the median, but by 19 to 28 in copper, TiN and AuAl₂, and in an earlier test by 38 in VN."}, "notes": ["The spectrum is that of independent particles, without local fields or spin–orbit coupling. The free electrons' damping isn't calculated, but taken as 0.1 eV. The transitions between bands are smeared by 0.1 eV, and their lifetimes, which would smooth peaks and dips, are left out.", "A reflectance is a flat surface's at normal incidence, and the colour is that of its mirror reflection in daylight. They and ε are means over polarisations. The film is free-standing and has that mean ε, and the sunlight is AM1.5G. The sphere is far smaller than the wavelength, and a value for a range is a mean over photon energy.", "The lowest plasmon is taken as the first energy at which ε₁ rises through zero with an ε₂ under 2, or under 5 if that zero is sharp. The strongest peak of energy loss can lie far higher. Over 8 eV ε₁ often grazes zero, so the plasmon can be many eV wide, and another zero could have counted. Its energy hasn't been tested against measurement.", "The remaining notes are on the crystal's structure and ground state.", "r²SCAN puts the magnetic metals Cr, Fe and Co too low in energy beside many of their compounds, so one that has been made can seem unstable, most of all where that element is among its competing phases."], "structure": {"cell": {"a": 5.88, "c": 8.314}, "sites": [["Mg", "2a", 0, 0, 0], ["Co", "8i", 0.1817, 0.1817, 0.419], ["Si", "4c", 0, 0.5, 0], ["Si", "8i", 0.1675, 0.1675, 0.7022]], "relaxed_in": "r²SCAN", "starting_structure": "a calculated one from the Alexandria database"}, "values": {"unscreened_plasma_energy_of_free_electrons_eV": 3.05, "least_unscreened_plasma_energy_over_polarisations_eV": 1.79, "polarisation_of_plasmon_and_onset": "across c", "lowest_plasmon_eV": 20.46, "interband_onset_eV": null, "reflectance_percent": {"450 nm": 44, "550 nm": 42, "633 nm": 42, "650 nm": 42}, "permittivity_at_633_nm": {"ε1": 12, "ε2": 13}, "interband_ε2": {"0.5 eV": 34, "0.75 eV": 24, "1 eV": 17, "1.25 eV": 9.1, "1.5 eV": 7.3, "2 eV": 13, "3 eV": 17, "5 eV": 15}, "colour_CIELAB": {"L*": 71, "a*": 1, "b*": -2, "C*": 2}, "sunlight_absorbed_by_an_opaque_piece_percent": 56, "daylight_through_a_10_nm_film_percent": 30, "width_of_hyperbolic_range_eV": 0.0, "absorption_of_a_small_sphere_in_water_um2_per_um3": {"400 to 700 nm": 8.2, "700 to 1350 nm": 6.0}, "mean_interband_ε2_from_800_to_2500_nm": 17}, "ground_state": {"method": "r²SCAN", "program": "dft", "energy_above_hull_meV_per_atom": 81, "magnetic_order": "none"}, "notes_on_the_results": {"notes": ["The free electrons' plasma energy is 3.05 eV (3.5 across c and 1.8 along c). The plasmon is given for light polarised across c, where the crystal conducts best. That polarisation's ε₁ first rises through zero at 1.18 eV, but with an ε₂ of 12 that is too damped to count as a plasmon. The lowest zero that is sharp, or has little loss, is the plasmon at 20.46 eV.", "Up to 8 eV, the mean ε₂ of the transitions between bands has local peaks of 34 at 0.6 eV and 18 at 3.4 eV. For light polarised across c, the ε₂ of the transitions between bands is already over 1 at 0.3 eV, the lowest energy that is looked at, so no onset is given. A clear window, in which it stays under 1 just above the plasmon, is looked for only where the plasmon lies under 5 eV.", "At 633 nm, depending on the polarisation, it reflects 39% across c and 48% along c, a contrast of 9 points.", "Between 0.5 and 5 eV, a small sphere of it in water absorbs with its most prominent peak at 1.23 eV, where its cross-section for each volume is 8.2 μm² per μm³ and ε is 1.3 + 10i for the polarisation that absorbs most. By 5 eV that cross-section has risen further, to 34. The sphere's plasmon needs ε₁ near −3.5 and a small ε₂.", "From 0.32 eV to 1.17 eV, ε₁ is negative for one polarisation and positive for another, and that is the widest of several such stretches. But to count as hyperbolic it has to be larger in size than ε₂ in both, and no such range is 0.05 eV wide. Within that stretch it comes nearest at 0.35 eV, where ε is −37 + 49i across c and 6.8 + 7.3i along c."]}, "run_times": {"this_property": ["r²SCAN single point with independent-particle optics (11 atoms, 432 k-points, 118 bands, k·p interpolation between the k-points): 2.6 min on 4 vCPUs (Intel Xeon)."]}}